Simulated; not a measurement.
{"formula": "Li4CdGe2S7", "space_group": "Cc", "property": "electric field gradients and quadrupole couplings", "method": {"name": "r²SCAN", "program": "dft", "known_error": "In our tests on 74 crystals, 83 quadrupole couplings of various elements lay typically 10% from the measured ones, and within 25% four times in five, though small ones can be far off."}, "notes": ["The gradients are for atoms at rest. Vzz is the tensor's principal value of largest size. A coupling is the size of eQVzz/h, for the isotope's tabulated quadrupole moment Q (Stone, IAEA, INDC(NDS)-0833, 2021). A site's number counts its element's sites in the structure's order.", "The remaining notes are on the crystal's structure and ground state.", "The gap in r²SCAN is typically 20 to 30% too narrow, by our tests."], "caution": "Some of these results are doubtful; see the notes after them.", "structure": {"cell": {"a": 16.944, "b": 6.794, "c": 10.199, "beta": 93.68}, "sites": [["Li", "4a", 0, 0.1614, 0], ["Li", "4a", 0.0634, 0.3146, 0.3589], ["Li", "4a", 0.2092, 0.3282, 0.0758], ["Li", "4a", 0.3535, 0.3275, 0.777], ["Cd", "4a", 0.2806, 0.1383, 0.4223], ["Ge", "4a", 0.1373, 0.165, 0.7017], ["Ge", "4a", 0.4266, 0.1763, 0.1333], ["S", "4a", 0.0334, 0.33, 0.7856], ["S", "4a", 0.106, 0.1422, 0.1687], ["S", "4a", 0.1706, 0.3323, 0.5272], ["S", "4a", 0.233, 0.2048, 0.8591], ["S", "4a", 0.3279, 0.3265, 0.2246], ["S", "4a", 0.3981, 0.1365, 0.5932], ["S", "4a", 0.4536, 0.3331, 0.9564]], "relaxed_in": "r²SCAN", "starting_structure": "a guess, made by putting other elements into another crystal's structure, and relaxing or resizing it with learned potentials"}, "values": {"sites": {"Li1": {"Vzz_1e21_V_per_m2": 0.067, "asymmetry": 0.29, "Vzz_axis": "at 76° to its shortest bond (to S)", "isotope": "7Li", "quadrupole_coupling_size_MHz": 0.065, "highest_NQR_line_MHz": 0.033}, "Li2": {"Vzz_1e21_V_per_m2": 0.067, "asymmetry": 0.83, "Vzz_axis": "towards a neighbouring S", "isotope": "7Li", "quadrupole_coupling_size_MHz": 0.065, "highest_NQR_line_MHz": 0.036}, "Li3": {"Vzz_1e21_V_per_m2": 0.059, "asymmetry": 0.57, "Vzz_axis": "at 65° to its shortest bond (to S)", "isotope": "7Li", "quadrupole_coupling_size_MHz": 0.057, "highest_NQR_line_MHz": 0.03}, "Li4": {"Vzz_1e21_V_per_m2": -0.028, "asymmetry": 0.79, "Vzz_axis": "at 82° to its shortest bond (to S)", "isotope": "7Li", "quadrupole_coupling_size_MHz": 0.027, "highest_NQR_line_MHz": 0.015}, "Cd": {"Vzz_1e21_V_per_m2": 3.09, "asymmetry": 0.36}, "Ge1": {"Vzz_1e21_V_per_m2": 6.6, "asymmetry": 0.73, "isotope": "73Ge", "quadrupole_coupling_size_MHz": 31.3, "highest_NQR_line_MHz": 4.98}, "Ge2": {"Vzz_1e21_V_per_m2": 6.39, "asymmetry": 0.63, "isotope": "73Ge", "quadrupole_coupling_size_MHz": 30.3, "highest_NQR_line_MHz": 4.88}, "S1": {"Vzz_1e21_V_per_m2": -14.8, "asymmetry": 0.73, "isotope": "33S", "quadrupole_coupling_size_MHz": 24.9, "highest_NQR_line_MHz": 13.5}, "S2": {"Vzz_1e21_V_per_m2": 17.2, "asymmetry": 0.01, "isotope": "33S", "quadrupole_coupling_size_MHz": 28.9, "highest_NQR_line_MHz": 14.5}, "S3": {"Vzz_1e21_V_per_m2": 14.6, "asymmetry": 0.64, "isotope": "33S", "quadrupole_coupling_size_MHz": 24.5, "highest_NQR_line_MHz": 13.1}, "S4": {"Vzz_1e21_V_per_m2": 14.2, "asymmetry": 0.6, "isotope": "33S", "quadrupole_coupling_size_MHz": 23.8, "highest_NQR_line_MHz": 12.6}, "S5": {"Vzz_1e21_V_per_m2": 14.3, "asymmetry": 0.55, "isotope": "33S", "quadrupole_coupling_size_MHz": 23.9, "highest_NQR_line_MHz": 12.5}, "S6": {"Vzz_1e21_V_per_m2": 14.1, "asymmetry": 0.63, "isotope": "33S", "quadrupole_coupling_size_MHz": 23.6, "highest_NQR_line_MHz": 12.6}, "S7": {"Vzz_1e21_V_per_m2": 16.9, "asymmetry": 0.04, "isotope": "33S", "quadrupole_coupling_size_MHz": 28.4, "highest_NQR_line_MHz": 14.2}}}, "ground_state": {"method": "r²SCAN", "program": "dft", "energy_above_hull_meV_per_atom": 0, "magnetic_order": "none"}, "notes_on_the_results": {"notes": ["Where the asymmetry is near 1, Vzz's sign and axis say little."]}, "run_times": {"this_property": ["r²SCAN single point with electric field gradients (28 atoms, 72 k-points): 24 s on 16 vCPUs (Intel Xeon)."]}}